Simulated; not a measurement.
{"formula": "Ga(IO3)3", "space_group": "P6_3", "property": "effective masses", "method": {"name": "r²SCAN without spin–orbit coupling or phonons, as the bare bands' conductivity masses, averaged over each edge's carriers at 300 K", "program": "The DFT code and BoltzTraP2 26.3.1", "known_error": "We have no test on bands as narrow as its holes', whose masses depend strongly on the functional, and whose real carriers often hop as small polarons, while in our tests the electrons' masses of 12 semiconductors were 8% off HSE06's."}, "notes": ["A carrier's mass is the harmonic mean over directions.", "The distance to the next band is the least at one k-point, among the states within 0.1 eV of the edge.", "Spin–orbit coupling on its heavy atoms can change the masses markedly.", "The remaining notes are on the crystal's structure and ground state.", "The gap in r²SCAN is typically 20 to 30% too narrow, by our tests."], "structure": {"cell": {"a": 9.128, "c": 5.308}, "sites": [["Ga", "2b", "1/3", "2/3", 0], ["I", "6c", 0.0226, 0.3364, 0.642], ["O", "6c", 0.0482, 0.2207, 0.8928], ["O", "6c", 0.127, 0.5498, 0.7894], ["O", "6c", 0.1915, 0.7128, 0.2283]], "relaxed_in": "r²SCAN", "starting_structure": "a measured one from the Crystallography Open Database"}, "values": {"electron_mass_mₑ": 0.99, "electron_masses_by_direction_mₑ": {"in the ab plane": 0.97, "along c": 1.0}, "electron_density_of_states_mass_mₑ": 0.93, "effective_density_of_conduction_states_at_300_K_per_cm3": 2.2e+19, "conduction_bottom_at": "Γ", "distance_to_the_next_conduction_band_eV": 0.11, "hole_mass_mₑ": 12, "hole_masses_by_direction_mₑ": {"in the ab plane": 21, "along c": 6.1}, "hole_density_of_states_mass_mₑ": 16, "effective_density_of_valence_states_at_300_K_per_cm3": 1.6e+21, "valence_top_at": "M", "distance_to_the_next_valence_band_eV": 0.0}, "ground_state": {"method": "r²SCAN", "program": "dft", "energy_above_hull_meV_per_atom": 0, "magnetic_order": "none"}, "run_times": {"this_property": ["r²SCAN single point with band energies, 6 runs (26 atoms, 45 k-points): from 16 s (bands at 31 k-points) to 78 s (bands at 320 k-points) on 16 vCPUs (AMD EPYC), summing to 4.7 min.", "r²SCAN single point with band energies (26 atoms, 45 k-points, bands at 1 k-point): 21 s on 4 vCPUs (AMD EPYC).", "BoltzTraP2, band interpolation and Boltzmann transport (26 atoms, 11 bands, 379 irreducible k-points): 19 s on 4 vCPUs (AMD EPYC).", "Together these used 77 vCPU-minutes."]}}